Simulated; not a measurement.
{"formula": "Ba2SnTe2S2", "space_group": "P2_1/m", "property": "surface energy and band edges", "of": {"face": "(1 0 -1)", "termination": "Ba, with Te at 0.20 Å beneath it as cut"}, "method": {"name": "r²SCAN+rVV10 on a slab, with HSE06 for the band edges that are marked so", "program": "dft", "known_error": "In our tests on ten faces, ionisation energies were on average 0.4 eV off in HSE06 and 0.8 in r²SCAN, and up to 1.1 and 1.7 too low (MgO), and seven faces' affinities 0.3 and 0.4 eV off on average, and up to 0.9 and 1.2; the surface energy is untested."}, "notes": ["The cut breaks 5.7 Ba–S (3.27 Å) and 2.8 Ba–Te (3.63 Å) bonds per nm², for the two new faces together.", "The slab is bare and stoichiometric. A learned potential (PET-OMat) chose its cut and starting positions, from which r²SCAN+rVV10 relaxed it, with its middle held. A reconstruction may have been missed.", "The values leave out spin–orbit coupling.", "The remaining notes are on the crystal's structure and ground state.", "Without spin–orbit coupling, a narrow gap in r²SCAN+rVV10 of a compound of Sb, Te, Hg or Tl can be too wide as well as too narrow."], "values": {"surface_energy_J_per_m2": 0.32, "ionisation_energy_eV": 4.26, "electron_affinity_eV": 3.27, "ionisation_energy_hse06_eV": 4.47, "electron_affinity_hse06_eV": 3.07, "gap_at_face_eV": 0.98, "tensile_surface_stress_averaged_over_directions_N_per_m": 0.1, "outer_atoms_move_out_from_slab_middle_A": {"Ba": -0.25}}, "structure": {"cell": {"a": 7.555, "b": 7.127, "c": 9.043, "beta": 107.29}, "sites": [["Ba", "2e", 0.1939, 0.25, 0.0459], ["Ba", "2e", 0.2152, 0.25, 0.5581], ["Sn", "2e", 0.7649, 0.25, 0.6876], ["Te", "2e", 0.5903, 0.25, 0.3791], ["Te", "2e", 0.6083, 0.25, 0.921], ["S", "4f", 0.0124, 0.0034, 0.2582]], "relaxed_in": "r²SCAN+rVV10", "starting_structure": "a guess, made by putting other elements into another crystal's structure, and relaxing or resizing it with learned potentials", "slab": {"atoms": 42, "thickness_A": 19.7, "surface_cell": {"a": 7.13, "b": 9.91, "gamma": 90.0}}}, "ground_state": {"method": "r²SCAN+rVV10", "program": "dft", "energy_above_hull_meV_per_atom": 0, "magnetic_order": "none"}, "run_times": {"this_property": ["The learned potential PET-OMat, first guess at the structure, which DFT may not use (14 atoms): 8 s on 4 vCPUs (Intel Xeon).", "The learned potential PET-OMat, screening and relaxations of candidate slabs, 3 runs (at most 128 atoms): from 45 s (1 face) to 4.1 min (14 faces) on 16 vCPUs (AMD EPYC), summing to 5.8 min.", "r²SCAN+rVV10 relaxation in a fixed cell, 6 runs (cell with vacuum): from 18 s (28 atoms, 9 k-points, 5 steps) to 35 s (42 atoms, 9 k-points, 4 steps) on 16 vCPUs (AMD EPYC), summing to 2.8 min.", "r²SCAN+rVV10 single point, 6 runs (9 k-points, cell with vacuum): from 9 s (28 atoms) to 24 s (42 atoms) on 16 vCPUs (AMD EPYC), summing to 1.7 min.", "r²SCAN+rVV10 single point, 6 runs: from 13 s (14 atoms, 36 k-points) to 35 s (28 atoms, 4 k-points, cell with vacuum) on 4 vCPUs (AMD EPYC), summing to 2.2 min.", "r²SCAN+rVV10 single point with band energies, 3 runs (42 atoms, 9 k-points, cell with vacuum): from 48 s to 60 s (both of those: bands at 14 k-points) on 16 vCPUs (AMD EPYC), summing to 2.7 min.", "r²SCAN+rVV10 single point with band energies, 2 runs (14 atoms, bands at 1 k-point): 11 s (3×3×3 k-mesh) and 15 s (36 k-points) on 4 vCPUs (AMD EPYC).", "HSE06 single point with band energies (14 atoms, 36 k-points, bands at 2 k-points): 21 s on 32 vCPUs (AMD EPYC).", "HSE06 single point, 3 runs (28 atoms, 4 k-points, cell with vacuum): 50 to 67 s each on 16 vCPUs (AMD EPYC), summing to 2.9 min.", "Together these used 4.6 vCPU-hours.", "These runs were for 3 cuts of its faces together."]}}